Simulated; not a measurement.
{"formula": "Ti3Ni2Pt2As4", "space_group": "Pm", "property": "Bader charges", "method": {"name": "r²SCAN, with Bader's analysis of the density", "program": "our DFT code", "known_error": "In our tests on over 100 crystals, our DFT code's and VASP's mean charges of an element differed by 0.01 e in the median, and by about 0.3 e at most, in perchlorates, where our DFT code's match a calculation with all the electrons."}, "notes": ["Sites are numbered by element in the order of the structure's list, and are given only where an element's atoms differ by 0.05 e or more.", "A Bader charge is not an oxidation state: in a salt it's usually smaller, and in an alloy it also counts how the atoms share the space.", "Our own script averages the atoms' charges, and gives any maximum of the density on a bond between two like atoms of a non-metal or metalloid to those atoms.", "Electrons between the atoms, as in an electride, count as an atom's unless the density has a maximum there.", "The values leave out spin–orbit coupling."], "structure": {"cell": {"a": 6.305, "b": 3.757, "c": 7.259, "beta": 90.24}, "sites": [["Ti", "1a", 0, 0, 0], ["Ti", "1a", 0.4861, 0, 0.1292], ["Ti", "1b", 0.5649, 0.5, 0.5004], ["Ni", "1a", 0.4036, 0, 0.7625], ["Ni", "1b", 0.6449, 0.5, 0.8685], ["Pt", "1a", 0.873, 0, 0.3877], ["Pt", "1b", 0.1928, 0.5, 0.2488], ["As", "1a", 0.2739, 0, 0.4649], ["As", "1a", 0.783, 0, 0.7121], ["As", "1b", 0.2666, 0.5, 0.9056], ["As", "1b", 0.7695, 0.5, 0.1697]], "relaxed_in": "r²SCAN", "starting_structure": "a calculated one from the Open Quantum Materials Database"}, "values": {"mean_charges_e": {"Ti": 1.48, "Ni": -0.17, "Pt": -0.82, "As": -0.62}, "charges_of_unlike_sites_e": {"Ti1": 1.45, "Ti2": 1.48, "Ti3": 1.52, "Pt1": -0.72, "Pt2": -0.92, "As1": -0.47, "As2": -0.53, "As3": -0.65, "As4": -0.83}, "mean_basin_volumes_Å3": {"Ti": 10.1, "Ni": 12.3, "Pt": 20.2, "As": 19.1}}, "ground_state": {"method": "r²SCAN", "program": "our DFT code", "energy_above_hull_meV_per_atom": 67, "magnetic_order": "none"}, "run_times": {"this_property": ["Our DFT code, r²SCAN single point with Bader charges (11 atoms, 512 k-points): 32 s on 16 vCPUs (AMD EPYC)."]}}